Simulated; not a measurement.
{"formula": "Pu(SO4)(TeO3)", "space_group": "P2_1/c", "property": "infrared spectrum", "method": {"name": "r²SCAN+rVV10, from the harmonic vibrations at Γ and the Born charges, with those charges from Berry phases, and with the electronic permittivity in HSE06", "program": "dft", "known_error": "In our tests of r²SCAN on 200 measured infrared and Raman lines of 41 crystals, half of the frequencies were within 1.6% and nine in ten within 7%, soft ones worst, but no intensity was compared with a measurement; none of those tests was on a magnet."}, "notes": ["In our tests HSE06's electronic permittivity was 5% below the measured one in MnO, and 7 to 25% below PBEsol+U's in four oxides.", "By symmetry, the optical modes are 30Ag + 30Bg, seen in Raman spectra alone; and 29Au + 28Bu, seen in infrared spectra alone.", "Only a few kinds of bond are examined in naming a mode's motion, so it may also stretch others.", "The lines are at their harmonic, transverse frequencies. Stability away from Γ wasn't calculated. Intensities are areas, averaged over directions and for a mole of the formula as it's written. A relative one has the largest as 100, and is null where symmetry forbids the line. Brackets give the direction of the field that is absorbed. Only the main shares of the kinetic energy are given.", "The values leave out spin–orbit coupling.", "The remaining notes are on the crystal's structure and ground state.", "A partly filled 5f shell has several states in r²SCAN, and a calculation can end in one that is up to 0.1 eV per atom above the lowest, with another gap and another ranking of the magnetic orders.", "r²SCAN puts the filled 5f levels of plutonium too high and the empty ones too low, so the real gap may be much wider than r²SCAN's, as it was by 1.5 to 2 eV in our tests of three dioxides.", "r²SCAN+rVV10 can choose the wrong magnetic order, or give one to a crystal that really has none."], "caution": "Some of these results are doubtful; see the notes after them.", "structure": {"cell": {"a": 7.384, "b": 13.495, "c": 5.531, "beta": 109.37}, "sites": [["Pu", "4e", 0.0821, 0.1323, 0.4119], ["Te", "4e", 0.2459, 0.6269, 0.7749], ["S", "4e", 0.3785, 0.137, 0.0992], ["O", "4e", 0.0748, 0.7221, 0.8323], ["O", "4e", 0.0835, 0.5844, 0.4568], ["O", "4e", 0.1375, 0.5419, 0.9634], ["O", "4e", 0.249, 0.2182, 0.1348], ["O", "4e", 0.3059, 0.0965, 0.8385], ["O", "4e", 0.3624, 0.0621, 0.2904], ["O", "4e", 0.4255, 0.6731, 0.3374]], "relaxed_in": "r²SCAN+rVV10", "starting_structure": "a measured one from the Crystallography Open Database"}, "values": {"infrared_active_lines": 57, "strongest_line_cm-1": 1099, "its_intensity_km_per_mol": 1313, "total_intensity_km_per_mol": 9160, "highest_polar_longitudinal_frequency_cm-1": 1264, "lines": [{"frequency_cm-1": 47, "symmetry": "Ag", "relative_intensity": null, "raman_active": true, "kinetic_energy": "Pu 53%, Te 27%, O 16%"}, {"frequency_cm-1": 49, "symmetry": "Au (∥ b)", "relative_intensity": 0, "raman_active": false, "kinetic_energy": "Pu 42%, Te 35%, O 18%"}, {"frequency_cm-1": 59, "symmetry": "Ag", "relative_intensity": null, "raman_active": true, "kinetic_energy": "Pu 56%, Te 25%, O 15%"}, {"frequency_cm-1": 64, "symmetry": "Au (∥ b)", "relative_intensity": 0, "raman_active": false, "kinetic_energy": "Pu 57%, Te 25%"}, {"frequency_cm-1": 72, "symmetry": "Bg", "relative_intensity": null, "raman_active": true, "kinetic_energy": "Pu 48%, Te 38%"}, {"frequency_cm-1": 85, "symmetry": "Bg", "relative_intensity": null, "raman_active": true, "kinetic_energy": "Pu 67%, O 22%"}, {"frequency_cm-1": 96, "symmetry": "Bg", "relative_intensity": null, "raman_active": true, "kinetic_energy": "Pu 71%, Te 23%"}, {"frequency_cm-1": 101, "symmetry": "Bu (⊥ b)", "relative_intensity": 0, "raman_active": false, "kinetic_energy": "Pu 63%, O 30%"}, {"frequency_cm-1": 105, "symmetry": "Ag", "relative_intensity": null, "raman_active": true, "kinetic_energy": "Pu 49%, Te 35%"}, {"frequency_cm-1": 112, "symmetry": "Bu (⊥ b)", "relative_intensity": 7, "raman_active": false, "kinetic_energy": "O 71%, Pu 18%"}, {"frequency_cm-1": 112, "symmetry": "Bg", "relative_intensity": null, "raman_active": true, "kinetic_energy": "Te 66%, O 25%", "motion": "shifts TeO₃ groups"}, {"frequency_cm-1": 114, "symmetry": "Ag", "relative_intensity": null, "raman_active": true, "kinetic_energy": "O 85%", "motion": "turns SO₄ groups"}, {"frequency_cm-1": 114, "symmetry": "Au (∥ b)", "relative_intensity": 2, "raman_active": false, "kinetic_energy": "Te 36%, O 33%, Pu 29%"}, {"frequency_cm-1": 122, "symmetry": "Au (∥ b)", "relative_intensity": 0, "raman_active": false, "kinetic_energy": "O 75%, Te 18%"}, {"frequency_cm-1": 122, "symmetry": "Bu (⊥ b)", "relative_intensity": 1, "raman_active": false, "kinetic_energy": "Te 72%, O 17%", "motion": "shifts TeO₃ groups"}, {"frequency_cm-1": 126, "symmetry": "Bg", "relative_intensity": null, "raman_active": true, "kinetic_energy": "O 74%"}, {"frequency_cm-1": 129, "symmetry": "Au (∥ b)", "relative_intensity": 0, "raman_active": false, "kinetic_energy": "O 43%, Pu 37%"}, {"frequency_cm-1": 134, "symmetry": "Ag", "relative_intensity": null, "raman_active": true, "kinetic_energy": "O 65%"}, {"frequency_cm-1": 137, "symmetry": "Bg", "relative_intensity": null, "raman_active": true, "kinetic_energy": "O 74%"}, {"frequency_cm-1": 140, "symmetry": "Au (∥ b)", "relative_intensity": 12, "raman_active": false, "kinetic_energy": "O 54%, Te 19%, S 17%"}, {"frequency_cm-1": 141, "symmetry": "Ag", "relative_intensity": null, "raman_active": true, "kinetic_energy": "O 65%, S 17%, Te 16%", "motion": "shifts SO₄ groups"}, {"frequency_cm-1": 146, "symmetry": "Bg", "relative_intensity": null, "raman_active": true, "kinetic_energy": "O 49%, Te 30%, Pu 20%"}, {"frequency_cm-1": 146, "symmetry": "Bu (⊥ b)", "relative_intensity": 10, "raman_active": false, "kinetic_energy": "O 61%, Te 23%"}, {"frequency_cm-1": 151, "symmetry": "Bu (⊥ b)", "relative_intensity": 3, "raman_active": false, "kinetic_energy": "O 75%"}, {"frequency_cm-1": 153, "symmetry": "Bg", "relative_intensity": null, "raman_active": true, "kinetic_energy": "O 56%, Te 26%"}, {"frequency_cm-1": 154, "symmetry": "Ag", "relative_intensity": null, "raman_active": true, "kinetic_energy": "Pu 36%, Te 35%, O 26%"}, {"frequency_cm-1": 154, "symmetry": "Au (∥ b)", "relative_intensity": 1, "raman_active": false, "kinetic_energy": "O 69%"}, {"frequency_cm-1": 155, "symmetry": "Bu (⊥ b)", "relative_intensity": 3, "raman_active": false, "kinetic_energy": "O 52%, Te 26%, Pu 18%"}, {"frequency_cm-1": 162, "symmetry": "Au (∥ b)", "relative_intensity": 1, "raman_active": false, "kinetic_energy": "O 62%"}, {"frequency_cm-1": 169, "symmetry": "Au (∥ b)", "relative_intensity": 0, "raman_active": false, "kinetic_energy": "O 64%, Te 20%"}, {"frequency_cm-1": 169, "symmetry": "Ag", "relative_intensity": null, "raman_active": true, "kinetic_energy": "Te 42%, O 38%, Pu 18%"}, {"frequency_cm-1": 169, "symmetry": "Bg", "relative_intensity": null, "raman_active": true, "kinetic_energy": "O 54%, Pu 22%"}, {"frequency_cm-1": 170, "symmetry": "Bu (⊥ b)", "relative_intensity": 15, "raman_active": false, "kinetic_energy": "O 46%, Pu 33%"}, {"frequency_cm-1": 172, "symmetry": "Ag", "relative_intensity": null, "raman_active": true, "kinetic_energy": "O 54%, Pu 31%"}, {"frequency_cm-1": 179, "symmetry": "Bg", "relative_intensity": null, "raman_active": true, "kinetic_energy": "O 74%"}, {"frequency_cm-1": 181, "symmetry": "Ag", "relative_intensity": null, "raman_active": true, "kinetic_energy": "O 68%"}, {"frequency_cm-1": 182, "symmetry": "Bu (⊥ b)", "relative_intensity": 14, "raman_active": false, "kinetic_energy": "O 59%, Pu 19%"}, {"frequency_cm-1": 188, "symmetry": "Bu (⊥ b)", "relative_intensity": 0, "raman_active": false, "kinetic_energy": "O 87%", "motion": "turns SO₄ groups"}, {"frequency_cm-1": 189, "symmetry": "Au (∥ b)", "relative_intensity": 0, "raman_active": false, "kinetic_energy": "O 49%, Pu 24%, Te 22%"}, {"frequency_cm-1": 192, "symmetry": "Bg", "relative_intensity": null, "raman_active": true, "kinetic_energy": "O 65%"}, {"frequency_cm-1": 195, "symmetry": "Ag", "relative_intensity": null, "raman_active": true, "kinetic_energy": "O 81%", "motion": "turns SO₄ groups"}, {"frequency_cm-1": 211, "symmetry": "Bu (⊥ b)", "relative_intensity": 0, "raman_active": false, "kinetic_energy": "O 41%, Te 36%, Pu 21%"}, {"frequency_cm-1": 212, "symmetry": "Au (∥ b)", "relative_intensity": 0, "raman_active": false, "kinetic_energy": "O 74%, Te 16%", "motion": "turns TeO₃ groups"}, {"frequency_cm-1": 213, "symmetry": "Ag", "relative_intensity": null, "raman_active": true, "kinetic_energy": "O 44%, Te 42%"}, {"frequency_cm-1": 222, "symmetry": "Bg", "relative_intensity": null, "raman_active": true, "kinetic_energy": "O 70%, Te 22%", "motion": "turns TeO₃ groups"}, {"frequency_cm-1": 223, "symmetry": "Ag", "relative_intensity": null, "raman_active": true, "kinetic_energy": "O 87%", "motion": "turns SO₄ groups"}, {"frequency_cm-1": 228, "symmetry": "Bu (⊥ b)", "relative_intensity": 0, "raman_active": false, "kinetic_energy": "O 78%", "motion": "turns SO₄ groups"}, {"frequency_cm-1": 233, "symmetry": "Bg", "relative_intensity": null, "raman_active": true, "kinetic_energy": "O 83%", "motion": "turns SO₄ groups"}, {"frequency_cm-1": 237, "symmetry": "Au (∥ b)", "relative_intensity": 0, "raman_active": false, "kinetic_energy": "O 94%", "motion": "turns SO₄ groups"}, {"frequency_cm-1": 259, "symmetry": "Bu (⊥ b)", "relative_intensity": 0, "raman_active": false, "kinetic_energy": "O 96%"}, {"frequency_cm-1": 260, "symmetry": "Ag", "relative_intensity": null, "raman_active": true, "kinetic_energy": "O 94%"}, {"frequency_cm-1": 266, "symmetry": "Au (∥ b)", "relative_intensity": 1, "raman_active": false, "kinetic_energy": "O 85%", "motion": "turns TeO₃ groups"}, {"frequency_cm-1": 276, "symmetry": "Bg", "relative_intensity": null, "raman_active": true, "kinetic_energy": "O 84%"}, {"frequency_cm-1": 307, "symmetry": "Bu (⊥ b)", "relative_intensity": 7, "raman_active": false, "kinetic_energy": "O 89%", "motion": "turns TeO₃ groups"}, {"frequency_cm-1": 312, "symmetry": "Ag", "relative_intensity": null, "raman_active": true, "kinetic_energy": "O 90%", "motion": "turns TeO₃ groups"}, {"frequency_cm-1": 334, "symmetry": "Ag", "relative_intensity": null, "raman_active": true, "kinetic_energy": "O 94%"}, {"frequency_cm-1": 339, "symmetry": "Bu (⊥ b)", "relative_intensity": 16, "raman_active": false, "kinetic_energy": "O 94%", "motion": "bends TeO₃ groups"}, {"frequency_cm-1": 342, "symmetry": "Bg", "relative_intensity": null, "raman_active": true, "kinetic_energy": "O 92%", "motion": "bends TeO₃ groups"}, {"frequency_cm-1": 343, "symmetry": "Au (∥ b)", "relative_intensity": 8, "raman_active": false, "kinetic_energy": "O 87%", "motion": "bends TeO₃ groups"}, {"frequency_cm-1": 365, "symmetry": "Au (∥ b)", "relative_intensity": 14, "raman_active": false, "kinetic_energy": "O 95%", "motion": "turns TeO₃ groups"}, {"frequency_cm-1": 381, "symmetry": "Au (∥ b)", "relative_intensity": 16, "raman_active": false, "kinetic_energy": "O 91%", "motion": "bends TeO₃ groups"}, {"frequency_cm-1": 385, "symmetry": "Bg", "relative_intensity": null, "raman_active": true, "kinetic_energy": "O 95%", "motion": "turns TeO₃ groups"}, {"frequency_cm-1": 395, "symmetry": "Bu (⊥ b)", "relative_intensity": 20, "raman_active": false, "kinetic_energy": "O 89%", "motion": "bends TeO₃ groups"}, {"frequency_cm-1": 414, "symmetry": "Ag", "relative_intensity": null, "raman_active": true, "kinetic_energy": "O 98%", "motion": "bends SO₄ groups"}, {"frequency_cm-1": 418, "symmetry": "Bu (⊥ b)", "relative_intensity": 0, "raman_active": false, "kinetic_energy": "O 99%", "motion": "bends SO₄ groups"}, {"frequency_cm-1": 419, "symmetry": "Bg", "relative_intensity": null, "raman_active": true, "kinetic_energy": "O 94%"}, {"frequency_cm-1": 427, "symmetry": "Ag", "relative_intensity": null, "raman_active": true, "kinetic_energy": "O 93%", "motion": "bends TeO₃ groups"}, {"frequency_cm-1": 433, "symmetry": "Au (∥ b)", "relative_intensity": 0, "raman_active": false, "kinetic_energy": "O 100%", "motion": "bends SO₄ groups"}, {"frequency_cm-1": 440, "symmetry": "Bg", "relative_intensity": null, "raman_active": true, "kinetic_energy": "O 98%"}, {"frequency_cm-1": 458, "symmetry": "Bu (⊥ b)", "relative_intensity": 5, "raman_active": false, "kinetic_energy": "O 99%", "motion": "bends SO₄ groups"}, {"frequency_cm-1": 459, "symmetry": "Ag", "relative_intensity": null, "raman_active": true, "kinetic_energy": "O 99%", "motion": "bends SO₄ groups"}, {"frequency_cm-1": 469, "symmetry": "Au (∥ b)", "relative_intensity": 0, "raman_active": false, "kinetic_energy": "O 98%", "motion": "bends SO₄ groups"}, {"frequency_cm-1": 470, "symmetry": "Ag", "relative_intensity": null, "raman_active": true, "kinetic_energy": "O 95%", "motion": "bends TeO₃ groups"}, {"frequency_cm-1": 473, "symmetry": "Bg", "relative_intensity": null, "raman_active": true, "kinetic_energy": "O 98%", "motion": "bends SO₄ groups"}, {"frequency_cm-1": 484, "symmetry": "Bg", "relative_intensity": null, "raman_active": true, "kinetic_energy": "O 94%", "motion": "bends TeO₃ groups"}, {"frequency_cm-1": 493, "symmetry": "Bu (⊥ b)", "relative_intensity": 48, "raman_active": false, "kinetic_energy": "O 93%", "motion": "bends TeO₃ groups"}, {"frequency_cm-1": 496, "symmetry": "Au (∥ b)", "relative_intensity": 6, "raman_active": false, "kinetic_energy": "O 93%", "motion": "bends TeO₃ groups"}, {"frequency_cm-1": 576, "symmetry": "Au (∥ b)", "relative_intensity": 3, "raman_active": false, "kinetic_energy": "O 77%, S 23%", "motion": "bends SO₄ groups"}, {"frequency_cm-1": 577, "symmetry": "Bg", "relative_intensity": null, "raman_active": true, "kinetic_energy": "O 77%, S 23%", "motion": "bends SO₄ groups"}, {"frequency_cm-1": 582, "symmetry": "Ag", "relative_intensity": null, "raman_active": true, "kinetic_energy": "O 77%, S 22%", "motion": "bends SO₄ groups"}, {"frequency_cm-1": 582, "symmetry": "Bu (⊥ b)", "relative_intensity": 12, "raman_active": false, "kinetic_energy": "O 77%, S 22%", "motion": "bends SO₄ groups"}, {"frequency_cm-1": 594, "symmetry": "Au (∥ b)", "relative_intensity": 1, "raman_active": false, "kinetic_energy": "O 77%, S 23%", "motion": "bends SO₄ groups"}, {"frequency_cm-1": 595, "symmetry": "Bu (⊥ b)", "relative_intensity": 8, "raman_active": false, "kinetic_energy": "O 80%, S 20%", "motion": "bends SO₄ groups"}, {"frequency_cm-1": 596, "symmetry": "Ag", "relative_intensity": null, "raman_active": true, "kinetic_energy": "O 79%, S 21%", "motion": "bends SO₄ groups"}, {"frequency_cm-1": 597, "symmetry": "Bg", "relative_intensity": null, "raman_active": true, "kinetic_energy": "O 79%, S 21%", "motion": "bends SO₄ groups"}, {"frequency_cm-1": 624, "symmetry": "Au (∥ b)", "relative_intensity": 47, "raman_active": false, "kinetic_energy": "O 93%", "motion": "stretches Te–O antisymmetrically"}, {"frequency_cm-1": 632, "symmetry": "Bu (⊥ b)", "relative_intensity": 7, "raman_active": false, "kinetic_energy": "O 72%, S 27%", "motion": "bends SO₄ groups"}, {"frequency_cm-1": 640, "symmetry": "Ag", "relative_intensity": null, "raman_active": true, "kinetic_energy": "O 73%, S 27%", "motion": "bends SO₄ groups"}, {"frequency_cm-1": 641, "symmetry": "Au (∥ b)", "relative_intensity": 4, "raman_active": false, "kinetic_energy": "O 73%, S 26%", "motion": "bends SO₄ groups"}, {"frequency_cm-1": 646, "symmetry": "Bg", "relative_intensity": null, "raman_active": true, "kinetic_energy": "O 74%, S 25%", "motion": "bends SO₄ groups"}, {"frequency_cm-1": 657, "symmetry": "Ag", "relative_intensity": null, "raman_active": true, "kinetic_energy": "O 93%", "motion": "stretches Te–O antisymmetrically"}, {"frequency_cm-1": 659, "symmetry": "Bu (⊥ b)", "relative_intensity": 4, "raman_active": false, "kinetic_energy": "O 91%", "motion": "stretches Te–O antisymmetrically"}, {"frequency_cm-1": 668, "symmetry": "Bg", "relative_intensity": null, "raman_active": true, "kinetic_energy": "O 93%", "motion": "stretches Te–O antisymmetrically"}, {"frequency_cm-1": 670, "symmetry": "Ag", "relative_intensity": null, "raman_active": true, "kinetic_energy": "O 93%", "motion": "stretches Te–O antisymmetrically"}, {"frequency_cm-1": 682, "symmetry": "Bu (⊥ b)", "relative_intensity": 59, "raman_active": false, "kinetic_energy": "O 93%", "motion": "stretches Te–O antisymmetrically"}, {"frequency_cm-1": 702, "symmetry": "Bg", "relative_intensity": null, "raman_active": true, "kinetic_energy": "O 94%", "motion": "stretches Te–O antisymmetrically"}, {"frequency_cm-1": 702, "symmetry": "Au (∥ b)", "relative_intensity": 0, "raman_active": false, "kinetic_energy": "O 94%", "motion": "stretches Te–O antisymmetrically"}, {"frequency_cm-1": 779, "symmetry": "Au (∥ b)", "relative_intensity": 1, "raman_active": false, "kinetic_energy": "O 94%", "motion": "stretches Te–O symmetrically"}, {"frequency_cm-1": 783, "symmetry": "Bu (⊥ b)", "relative_intensity": 64, "raman_active": false, "kinetic_energy": "O 95%", "motion": "stretches Te–O symmetrically"}, {"frequency_cm-1": 793, "symmetry": "Bg", "relative_intensity": null, "raman_active": true, "kinetic_energy": "O 94%", "motion": "stretches Te–O symmetrically"}, {"frequency_cm-1": 796, "symmetry": "Ag", "relative_intensity": null, "raman_active": true, "kinetic_energy": "O 94%", "motion": "stretches Te–O symmetrically"}, {"frequency_cm-1": 979, "symmetry": "Au (∥ b)", "relative_intensity": 19, "raman_active": false, "kinetic_energy": "O 86%", "motion": "stretches S–O"}, {"frequency_cm-1": 982, "symmetry": "Bu (⊥ b)", "relative_intensity": 9, "raman_active": false, "kinetic_energy": "O 92%", "motion": "stretches S–O"}, {"frequency_cm-1": 985, "symmetry": "Ag", "relative_intensity": null, "raman_active": true, "kinetic_energy": "O 94%", "motion": "stretches S–O"}, {"frequency_cm-1": 986, "symmetry": "Bg", "relative_intensity": null, "raman_active": true, "kinetic_energy": "O 97%", "motion": "stretches S–O symmetrically"}, {"frequency_cm-1": 996, "symmetry": "Au (∥ b)", "relative_intensity": 38, "raman_active": false, "kinetic_energy": "O 72%, S 28%", "motion": "stretches S–O"}, {"frequency_cm-1": 1018, "symmetry": "Ag", "relative_intensity": null, "raman_active": true, "kinetic_energy": "O 61%, S 39%", "motion": "stretches S–O antisymmetrically"}, {"frequency_cm-1": 1021, "symmetry": "Bg", "relative_intensity": null, "raman_active": true, "kinetic_energy": "O 60%, S 40%", "motion": "stretches S–O antisymmetrically"}, {"frequency_cm-1": 1021, "symmetry": "Bu (⊥ b)", "relative_intensity": 6, "raman_active": false, "kinetic_energy": "O 63%, S 37%", "motion": "stretches S–O antisymmetrically"}, {"frequency_cm-1": 1098, "symmetry": "Ag", "relative_intensity": null, "raman_active": true, "kinetic_energy": "O 60%, S 40%", "motion": "stretches S–O antisymmetrically"}, {"frequency_cm-1": 1099, "symmetry": "Bu (⊥ b)", "relative_intensity": 100, "raman_active": false, "kinetic_energy": "O 60%, S 40%", "motion": "stretches S–O antisymmetrically"}, {"frequency_cm-1": 1109, "symmetry": "Au (∥ b)", "relative_intensity": 0, "raman_active": false, "kinetic_energy": "O 60%, S 40%", "motion": "stretches S–O antisymmetrically"}, {"frequency_cm-1": 1112, "symmetry": "Bg", "relative_intensity": null, "raman_active": true, "kinetic_energy": "O 59%, S 41%", "motion": "stretches S–O antisymmetrically"}, {"frequency_cm-1": 1181, "symmetry": "Au (∥ b)", "relative_intensity": 11, "raman_active": false, "kinetic_energy": "O 56%, S 44%", "motion": "stretches S–O antisymmetrically"}, {"frequency_cm-1": 1183, "symmetry": "Bg", "relative_intensity": null, "raman_active": true, "kinetic_energy": "O 57%, S 43%", "motion": "stretches S–O antisymmetrically"}, {"frequency_cm-1": 1196, "symmetry": "Ag", "relative_intensity": null, "raman_active": true, "kinetic_energy": "O 56%, S 44%", "motion": "stretches S–O antisymmetrically"}, {"frequency_cm-1": 1205, "symmetry": "Bu (⊥ b)", "relative_intensity": 87, "raman_active": false, "kinetic_energy": "O 56%, S 44%", "motion": "stretches S–O antisymmetrically"}]}, "ground_state": {"method": "r²SCAN+rVV10", "program": "dft", "energy_above_hull_meV_per_atom": 0, "magnetic_order": "ferromagnetic", "kind_of_order_is_decided_in_this_method": false}, "notes_on_the_results": {"notes": ["The second strongest line, at 1205 cm⁻¹, is 87% as strong as the strongest, so a small error could make them change places.", "The Born charges, as means over directions and each element's atoms, are 5.51 for Pu, 4.18 for Te, 4.24 for S and −1.99 for O. A line's dipole needn't follow from the mean Born charges, since their principal values run from 4.23 to 6.80 for Pu and from −4.84 to −0.78 for O.", "The remaining notes are on the crystal's structure and ground state.", "The ground state's moments on plutonium are the spins alone, without the orbital moments that spin–orbit coupling brings. The real moments on plutonium, and their order, may be quite different, or they may vanish.", "The magnetic order is undecided, since the lowest states are too close to rank with confidence.", "The gap depends on the order: in r²SCAN+rVV10 and on the same k-points, another state, with opposed spins and no net moment, has a gap that is 0.08 eV wider."]}, "run_times": {"this_property": ["r²SCAN+rVV10 finite-difference Γ-point phonons with their ground state (40 atoms, 48 k-points, spin-polarised): 2.7 h on 16 vCPUs (Intel Xeon).", "r²SCAN+rVV10 single point with Berry-phase polarisation, 61 runs (40 atoms, 105 k-points, spin-polarised): 11 to 43 min each on 16 vCPUs, summing to 27 h.", "HSE06 single point (40 atoms, 18 k-points, spin-polarised): 56 min on 16 vCPUs (Intel Xeon).", "HSE06 DFPT permittivity and Born charges with their ground state (40 atoms, 18 k-points, spin-polarised): 2.4 h on 32 vCPUs (Intel Xeon).", "Together these used 561 vCPU-hours."]}}